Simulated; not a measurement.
{"formula": "La2Al3Si2", "space_group": "C2/m", "property": "orbital make-up of the electronic states", "method": {"name": "r²SCAN, with Löwdin's projections of the states", "program": "our DFT code", "known_error": "In our tests on 61 crystals, our DFT code and VASP agreed within 0.05 eV on a centre and 1 point on a share nine times in ten, but another choice of orbitals often changes a share by 10 to 60% of itself, and typically moves a centre by 0.1 eV, or by 0.3 for an early metal's d and 0.7 for a metal's p."}, "notes": ["Our DFT code projects the states on free atoms' orbitals, made orthogonal by Löwdin's method, and our own script averages over energy, so counts and shares are approximate.", "A shell's centre is the mean energy of the middle 80% of its filled states, over all its element's atoms, and its marks are the means around their 10% and 90% points. Its count includes its share of the bonds, so a formally empty shell has one too.", "Energies are from the Fermi level, and states are counted down to −12 eV, or −17 for La 5d, Al 3p and Si 3p. A shell may have gaps between its marks, so its centre is a mean and needn't be a level. Weight in a distant band can pull a mark far out, and the centre too.", "Densities of states are of both spins, and are converged to about 5%, except beside narrow peaks and in dips. Those at the Fermi level are averaged over about 0.1 eV, so beside a steep edge they take in its tail.", "The rest of the states lies in shells that aren't named, such as most elements' outer s, or in no orbital, as between the atoms. Most metals' empty p shells aren't projected on, so their neighbours' counts and shares take in part of that weight.", "The d shell of La is wide enough to take in part of the neighbours' states, so its weight in the filled states and at the Fermi level can be too high.", "The f shell of La is empty in the free atom, so its count is mixed in from other states, and its weight in the filled states and at the Fermi level depends much on the projection."], "structure": {"cell": {"a": 10.736, "b": 4.226, "c": 6.853, "beta": 102.83}, "sites": [["La", "4i", 0.3774, 0, 0.6751], ["Al", "2a", 0, 0, 0], ["Al", "4i", 0.3084, 0, 0.1296], ["Si", "4i", 0.0868, 0, 0.6471]], "relaxed_in": "r²SCAN", "starting_structure": "a calculated one from the Alexandria database"}, "values": {"filled_shells": {"La 5d": {"electrons_per_atom": 2.5, "centre_eV": -2.24, "lower_mark_eV": -6.8, "upper_mark_eV": -0.4}, "La 4f": {"electrons_per_atom": 0.1, "centre_eV": -1.74, "lower_mark_eV": -5.1, "upper_mark_eV": -0.2}, "Al 3p": {"electrons_per_atom": 1.9, "centre_eV": -3.16, "lower_mark_eV": -9.0, "upper_mark_eV": -0.7}, "Si 3p": {"electrons_per_atom": 2.8, "centre_eV": -3.14, "lower_mark_eV": -7.7, "upper_mark_eV": -0.9}}, "states_at_the_fermi_level_per_eV_per_atom": 0.41, "mean_states_per_eV_per_atom_in_ranges_from_the_fermi_level": {"−1.5 to 0 eV": 0.52, "−0.3 to 0 eV": 0.47, "0 to 0.3 eV": 0.32, "0 to 1.5 eV": 0.5}, "shares_at_the_fermi_level_percent": {"La 5d": 41, "Al 3p": 24, "Si 3p": 16, "La 4f": 6, "the rest": 14}, "states_at_the_fermi_level_per_eV_per_atom_of_its_element": {"La 5d": 0.58, "La 4f": 0.082, "Al 3p": 0.22, "Si 3p": 0.22}}, "ground_state": {"method": "r²SCAN", "program": "our DFT code", "energy_above_hull_meV_per_atom": 143, "magnetic_order": "none"}, "notes_on_the_results": {"notes": ["Within 1.5 eV of the Fermi level the density of states, per eV and atom and averaged over about 0.1 eV, is highest (0.76) at +1.40 eV. Within 1.5 eV of the Fermi level it is lowest (0.27) at +0.30 eV."]}, "run_times": {"this_property": ["Our DFT code, r²SCAN single point with density of states (7 atoms, 486 k-points, 2,890-point k-mesh for the density of states): 36 s on 16 vCPUs (Intel Xeon)."]}}